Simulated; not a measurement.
{"formula": "Ba3Bi4O", "space_group": "P2_1/c", "property": "Bader charges", "method": {"name": "r²SCAN+rVV10, with Bader's analysis of the density", "program": "our DFT code", "known_error": "In our tests on over 100 crystals, our DFT code's and VASP's mean charges of an element differed by 0.01 e in the median, and by about 0.3 e at most, in perchlorates, where our DFT code's match a calculation with all the electrons."}, "notes": ["Sites are numbered by element in the order of the structure's list, and are given only where an element's atoms differ by 0.05 e or more.", "A Bader charge is not an oxidation state: in a salt it's usually smaller, and in an alloy it also counts how the atoms share the space.", "Our own script averages the atoms' charges, and gives any maximum of the density on a bond between two like atoms of a non-metal or metalloid to those atoms.", "The values leave out spin–orbit coupling.", "The remaining notes are on the crystal's structure and ground state.", "The ground state's band edges weren't searched for again with spin–orbit coupling, so its gap with that may be too wide. The ground state's two gaps alone don't show whether spin–orbit coupling has inverted the bands.", "Without spin–orbit coupling, the gap in r²SCAN+rVV10 of a compound of Pb, Bi or Po can be far wider than the real one, as it is in PbTe and Bi₂Te₃."], "structure": {"cell": {"a": 7.195, "b": 13.125, "c": 13.032, "beta": 112.5}, "sites": [["Ba", "4e", 0.1199, 0.0431, 0.2179], ["Ba", "4e", 0.2938, 0.2444, 0.9664], ["Ba", "4e", 0.3016, 0.5539, 0.0489], ["Bi", "4e", 0.1449, 0.1628, 0.68], ["Bi", "4e", 0.2218, 0.6661, 0.554], ["Bi", "4e", 0.2254, 0.7428, 0.775], ["Bi", "4e", 0.4288, 0.4861, 0.3584], ["O", "4e", 0.3333, 0.0793, 0.4144]], "relaxed_in": "r²SCAN+rVV10", "starting_structure": "a guess, made by putting other elements into another crystal's structure, and relaxing or resizing it with learned potentials"}, "values": {"mean_charges_e": {"Ba": 1.34, "Bi": -0.64, "O": -1.43}, "charges_of_unlike_sites_e": {"Ba1": 1.33, "Ba2": 1.31, "Ba3": 1.37, "Bi1": -0.86, "Bi2": -0.65, "Bi3": -0.56, "Bi4": -0.51}, "mean_basin_volumes_Å3": {"Ba": 29.7, "Bi": 44.2, "O": 18.4}}, "ground_state": {"method": "r²SCAN+rVV10", "program": "our DFT code", "energy_above_hull_meV_per_atom": 0, "magnetic_order": "none"}, "run_times": {"this_property": ["Our DFT code, r²SCAN+rVV10 single point with Bader charges (32 atoms, 45 k-points): 44 s on 16 vCPUs (AMD EPYC)."]}}